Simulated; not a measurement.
{"property": "binding of a point defect to a dislocation", "host": "SiC", "host_structure": "4H", "dislocation": "basal 90° Shockley partial", "burgers_vector": "1/3⟨1-100⟩, 1.78 Å long", "line": "⟨11-20⟩", "glide_plane": "(0001)", "core": "C core", "form": "glide set, with the double-period reconstruction", "defect": "Cl in place of C", "series": ["Substitutes for C, and its vacancy, at the basal 90° Shockley partial (C core; double period) in 4H-SiC, by defect", "Cl in place of C at the dislocations of 4H-SiC, by dislocation"], "definition": "The defect's energy in the perfect crystal less that at its best place found at the core, each over the same cell without it, so that a positive value means attraction. The defect is defined by the atoms added and removed, and may take any shape. The main value has the Fermi level at the middle of each method's own gap, and on each side the charge that HSE06 makes stable there, among those found. The cores' own bands keep their filling.", "cell": "A periodic cell of 896 atoms, 12.3 Å long along the line, has two straight dislocations of opposite sign, joined by a ribbon of single Shockley stacking fault. Each lies 19 Å from the nearest other, and the cell was strained to cancel its mean stress, except along the line. The two cores are chemically unlike. One dislocation takes the defect.", "method": "Plane-wave PAW DFT in our DFT code, at 0 K, with no vibrations or spin–orbit coupling. Every run has a cutoff of 330 eV (the middle of its fade, and below the program's default for many elements) and Gaussian smearing of 0.01 eV. r²SCAN relaxed the structures, at its own lattice. The values in HSE06 and a dielectric-dependent r²SCAN hybrid (15.1% exact exchange, which is 1/ε∞ in r²SCAN) are single points on those. Each supercell's energy follows our DFT code's search for lower electronic states, magnetic ones included. The reference is a perfect supercell of 896 atoms with the same length along the line. Forces are under 0.02 eV/Å, at the k-point (¼, ¼, ¼). Charged cells have Kumagai and Oba's correction, with r²SCAN's static permittivity (a mean of 10.0), and the two cells are aligned by the potential at the atoms farthest from the cores. A charge counts only where our own test finds its carriers bound to the defect, and not spread through the cell or along a core. A carrier that only a hybrid's own relaxation would trap is missed.", "search": "At the core the learned potential PET-MAD made 66 relaxations, from unlike sites and from random leaps. At each charge of the main search another learned potential relaxed 46 starts. DFT relaxed 23 structures: the lowest of those and some sites picked for their strain or bonding, and at other charges its own lowest and some with a bond opened. The perfect crystal was searched likewise, with 11 in DFT.", "known_errors": "This kind of calculation missed its small check against measurements. In Si, r²SCAN binds neutral O 44% and neutral B 90% more strongly than measured, and neutral Au 53% more weakly, though measurements average over sites. A weaker check of sites, mostly against images of nitride alloys, passed with 9 of 10: in eight cases in GaN, AlN and diamond (four from one experiment) r²SCAN puts the solute on the observed side of the core, as its size alone would, and in GaN it picks the dislocation that gathers more Al, but not the one that gathers more Mg. Binding energies in other hosts, and the charge levels, are unchecked. In 15 repeats, a cell with 1.8 times the atoms changed r²SCAN's binding by 0.025 eV (3%) on average, and by up to 0.08 eV (20%) for a charged dopant in GaAs. In 5, a longer line changed it by 0.016 eV (1%) on average. In 29 random cases, two searches from different seeds, one twice as wide and neither with exchanges of atoms, gave main values within 0.05 eV in 25. For a vacancy and an interstitial in SiC they differed by 0.6 and 0.7 eV (19 and 66%). In 6 cases the energy at some charge differed by over 0.1 eV, so the other charges and the levels are less sure. On 67 bindings in 14 semiconductors, r²SCAN in VASP differed by 0.024 eV (2%) on average, and at most by 0.18 eV (43%), for Cu in InP. That leaves out five in which VASP ended in another spin state, and those in which it gave no value. In 58 tests of r²SCAN, PBEsol and RPBE on small cells, these settings gave forces within 0.5% of those at 600 eV with the default cores.", "charge": {"at_the_core": 1, "in_the_perfect_crystal": 3}, "binding_energy_eV": {"r²SCAN": 3.05, "HSE06": 2.64, "dielectric-dependent r²SCAN hybrid": 2.96}, "agreement": "All find attraction. They span 0.41 eV, or 14% of their mean size.", "by_charge": {"+3": {"r²SCAN at the core": "not calculated", "r²SCAN in the perfect crystal": "4 Si at 2.28–2.41 Å, 0.0 μB"}, "+2": {"r²SCAN at the core": "3 Si + 1 C at 2.18–2.57 Å, 1.0 μB", "r²SCAN in the perfect crystal": "4 Si at 2.26–2.51 Å, 1.0 μB", "binding_eV": {"r²SCAN": 2.82, "HSE06": 2.73}}, "+1": {"r²SCAN at the core": "3 Si + 1 C at 2.14–2.55 Å, 0.0 μB", "r²SCAN in the perfect crystal": "4 Si at 2.25–2.62 Å, 0.0 μB", "binding_eV": {"r²SCAN": 3.62, "HSE06": 3.57}}, "0": {"r²SCAN at the core": "3 Si + 1 C at 2.15–2.57 Å, 1.0 μB", "r²SCAN in the perfect crystal": "4 Si at 2.20–2.61 Å, 1.0 μB", "binding_eV": {"r²SCAN": 3.93, "HSE06": 3.73}}, "−1": {"r²SCAN at the core": "3 Si at 2.15–2.21 Å, 0.0 μB", "r²SCAN in the perfect crystal": "4 Si at 2.18–2.65 Å, 0.0 μB", "binding_eV": {"r²SCAN": 4.3, "HSE06": 4.12}}, "−3": {"r²SCAN at the core": "leaves electrons in a band", "r²SCAN in the perfect crystal": "not calculated"}}, "charge_levels": {"about": "Transitions between the charges that count, in eV above the perfect crystal's valence edge, so with no shallow, hydrogen-like ones. HSE06 has only the charges that r²SCAN makes stable in or near its gap, at the core or in the crystal. The core's are given only within the window in which the clean core stays neutral, as judged by the clean array's bands and by opening a bond to trap two carriers.", "r²SCAN": {"crystal's_gap": 2.61, "in_the_perfect_crystal": {"+3/+2": 1.36, "+2/+1": 1.81, "+1/0": 2.05, "0/−1": 2.45}, "window": [0.48, 2.4], "at_the_core": {"+2/+1": 1.01, "+1/0": 1.74, "0/−1": 2.08}, "binding_eV_with_the_Fermi_level_at_the_window's_ends": [1.94, 4.25]}, "HSE06": {"crystal's_gap": 3.14, "in_the_perfect_crystal": {"+3/+2": 1.85, "+2/+1": 2.23, "+1/0": 2.52, "0/−1": 2.86}, "window": [0.49, 2.91], "at_the_core": {"+2/+1": 1.38, "+1/0": 2.37, "0/−1": 2.46}, "binding_eV_with_the_Fermi_level_at_the_window's_ends": [1.37, 4.12]}}, "by_place": {"about": "r²SCAN's binding at each unlike place that it relaxed, with the charge +1 there and in the perfect crystal. The crystal has hexagonal and cubic sites, and the reference is the lower, so a place of the other sort includes their difference.", "columns": ["x from the core's middle (Å)", "y", "the clean site's volume (% over the crystal's)", "nearest atoms", "binding (eV)"], "rows": [[-2.2, 0.0, -1.1, "3 Si + 1 C at 2.14–2.55 Å", 3.62], [0.0, -0.2, -4.7, "3 Si at 2.13–2.20 Å", 3.59], [0.0, -0.2, -5.6, "3 Si at 2.13–2.21 Å", 3.57], [2.2, 0.0, -3.4, "3 Si + 1 C at 2.15–2.58 Å", 3.48], [-2.3, 0.0, -1.9, "3 Si + 1 C at 2.17–2.53 Å", 3.02], [0.1, 2.5, 7.7, "4 Si at 2.29–2.77 Å", 1.49], [-6.2, 10.2, 0.0, "4 Si at 2.26–2.62 Å", 0.13, "between the dislocations"], [1.8, -2.6, -7.0, "4 Si at 2.15–2.53 Å", -0.39]]}, "structures_in_r²SCAN": {"about": "Of the main states. Atoms are given in Å from the guest, with z along the line, and at the core y normal to (0001). The crystal's nearest neighbours are 1.89 Å apart. A Löwdin charge depends on its basis, and suits only a comparison of the two places.", "clean_core": {"period_ang": 6.16, "in_6.16_ang_of_line": {"rings_of_3_4_5_or_7_atoms": {"5": 4, "7": 8}, "atoms_without_their_four_usual_neighbours": {"C bonded to 1 C and 3 Si": 4}}, "shortest_and_longest_bonds_ang": {"Si–C": [1.82, 2.0], "C–C": [1.68, 1.69]}, "least_and_greatest_bond_angle_deg": [92, 136]}, "at_the_core": {"ang_from_the_core's_middle": 2.2, "side": "level with its middle", "clean_site's_Voronoi_volume_percent_over_the_crystal's": -1.1, "clean_site's_neighbours": {"C": 1, "Si": 3}, "electron's_potential_energy_at_the_clean_site_over_the_far_atoms'_eV": -0.63, "nearest_atoms": "3 Si + 1 C at 2.14–2.55 Å", "ang_off_its_site": 0.34, "host_atoms_that_moved_over_0.3_bonds": 1, "Lowdin_charge_e": 0.16, "moment_added_to_the_cell_muB": 0.0, "charge_correction_eV": 0.07, "atoms": ["Cl 0.00 0.00 0.00", "Si -1.07 0.77 -1.69", "Si -0.98 0.76 1.88", "Si -0.28 -2.27 0.03", "C 2.16 -0.17 1.34", "Si 2.85 0.57 -0.13", "C -0.11 -0.01 -2.98", "C 1.47 -2.60 -0.05", "C -0.62 2.56 -1.48", "C -0.59 2.55 1.60", "C -2.75 0.06 -1.48", "C -2.67 0.06 1.62", "C -1.19 -2.54 -1.51", "C -1.14 -2.53 1.61", "C -0.02 0.01 3.22", "Si 2.27 -1.94 1.53", "C 2.31 2.46 -0.02"]}, "in_the_perfect_crystal": {"nearest_atoms": "4 Si at 2.28–2.41 Å", "ang_off_its_site": 0.06, "host_atoms_that_moved_over_0.3_bonds": 1, "Lowdin_charge_e": 0.12, "moment_added_to_the_cell_muB": 0.0, "charge_correction_eV": 0.63, "atoms": ["Cl 0.00 0.00 0.00", "Si -1.07 0.82 1.84", "Si -1.07 0.82 -1.84", "Si 2.14 0.82 0.00", "Si 0.00 -2.41 0.00", "C 0.91 -2.49 1.57", "C 0.91 -2.49 -1.57", "C -1.82 -2.49 0.00", "C 0.00 0.06 3.10", "C 0.00 0.06 -3.10", "C 2.69 0.06 1.56", "C 2.69 0.06 -1.56", "C -2.69 0.06 1.55", "C -2.69 0.06 -1.55", "C -0.90 2.61 1.56", "C 1.80 2.61 0.00", "C -0.90 2.61 -1.56", "Si 0.00 3.21 0.00"]}}, "run_times": ["r²SCAN relaxation of the host alone in the dipole's cell, with a search for lower electronic states, in our DFT code (896 atoms): 516 s on 32 vCPUs (AMD EPYC).", "a search of a defect's sites and shapes, with the learned potential PET-MAD, 2 runs (896 atoms): 174 to 283 s each on 16 vCPUs (AMD EPYC).", "r²SCAN relaxation of the defect in the dipole's cell, with a search for lower electronic states, in our DFT code, 23 runs (896 atoms): 33 to 211 s each on one H100.", "relaxations with a learned potential, and not DFT, 11 runs (896 atoms): 7 to 18 s each on one shared H100.", "r²SCAN relaxation of the host after the guest has left, in the dipole's cell, with a search for lower electronic states, in our DFT code, 5 runs (896 atoms): 34 to 36 s each on one H100.", "HSE06 single point of the defect in the dipole's cell, with a search for lower electronic states, in our DFT code, 4 runs (896 atoms): 61 to 64 s each on one H100.", "HSE06 single point of the host alone in the dipole's cell, with a search for lower electronic states, in our DFT code (896 atoms): 58 s on one H200.", "r²SCAN relaxation of carriers that the clean core traps, in the dipole's cell, with a search for lower electronic states, in our DFT code, 2 runs (896 atoms): 707 to 1,144 s each on 32 vCPUs (AMD EPYC).", "HSE06 single point of carriers that the clean core traps, in the dipole's cell, with a search for lower electronic states, in our DFT code (896 atoms): 91 s on one H200.", "dielectric-dependent r²SCAN hybrid single point of the defect in the dipole's cell, with a search for lower electronic states, in our DFT code (896 atoms): 85 s on one H100.", "dielectric-dependent r²SCAN hybrid single point of the host alone in the dipole's cell, with a search for lower electronic states, in our DFT code (896 atoms): 86 s on one H100.", "r²SCAN relaxation of the host alone in the perfect supercell, with a search for lower electronic states, in our DFT code (896 atoms): 455 s on 32 vCPUs (AMD EPYC).", "r²SCAN relaxation of the defect in the perfect supercell, with a search for lower electronic states, in our DFT code, 11 runs (896 atoms): 32 to 108 s each on one H100.", "HSE06 single point of the defect in the perfect supercell, with a search for lower electronic states, in our DFT code, 5 runs (896 atoms): 61 to 64 s each on one H100.", "HSE06 single point of the host alone in the perfect supercell, with a search for lower electronic states, in our DFT code (896 atoms): 61 s on one H200.", "dielectric-dependent r²SCAN hybrid single point of the defect in the perfect supercell, with a search for lower electronic states, in our DFT code (896 atoms): 84 s on one H100.", "dielectric-dependent r²SCAN hybrid single point of the host alone in the perfect supercell, with a search for lower electronic states, in our DFT code (896 atoms): 88 s on one H100."]}